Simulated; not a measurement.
{"formula": "Ba2ZnSn2", "space_group": "C2/m", "property": "plasma frequency and Fermi velocity", "method": {"name": "r²SCAN", "program": "The DFT code and BoltzTraP2 26.3.1", "known_error": "In our tests on 28 metals, its plasma frequencies missed the measured ones by 13% in the median and were mostly too high, most of all in the magnets Fe and FeSn, at 1.7 and 2.6 times the measured."}, "notes": ["BoltzTraP2 interpolated the bands from 3466 irreducible k-points. The sums over the Fermi surface are at 300 K, without spin–orbit coupling. The plasma frequency is Drude's, unscreened. All electrons are taken to have one mean free path λ, which isn't calculated. Correlations that make electrons heavier are left out."], "structure": {"cell": {"a": 12.802, "b": 4.882, "c": 12.36, "beta": 115.7}, "sites": [["Ba", "4i", 0.1033, 0, 0.4058], ["Ba", "4i", 0.2927, 0, 0.8514], ["Zn", "4i", 0.4418, 0, 0.1876], ["Sn", "4i", 0.0436, 0, 0.9102], ["Sn", "4i", 0.3887, 0, 0.3823]], "relaxed_in": "r²SCAN", "starting_structure": "a calculated one from the Alexandria database"}, "values": {"plasma_frequency_eV": 1.6, "rms_fermi_velocity_1e5_m_per_s": 2.56, "resistivity_times_mean_free_path_1e-16_ohm_m2": 58.9, "lowest_plasma_frequency_eV": 0.83, "highest_plasma_frequency_eV": 2.14, "resistivity_times_mean_free_path_along_best_axis_1e-16_ohm_m2": 38.5, "resistivity_times_mean_free_path_along_worst_axis_1e-16_ohm_m2": 149}, "ground_state": {"method": "r²SCAN", "program": "dft", "energy_above_hull_meV_per_atom": 70, "magnetic_order": "none"}, "notes_on_the_results": {"notes": ["The plasma frequency is 2.14 eV along b, 1.56 at 12° from the normal to the ab plane and 0.83 at 12° from a, with a root mean square of 1.60. On their own k-mesh, these sums have 0.52 states per eV and atom at the Fermi level.", "The resistivity times λ is 38.5 × 10⁻¹⁶ Ω m² along b, 54.8 at 11° from the normal to the ab plane and 149 at 11° from a, with a harmonic mean of 58.9."]}, "run_times": {"this_property": ["r²SCAN single point with band energies, 10 runs (10 atoms, 128 k-points): from 7 s (bands at 69 k-points) to 3.0 min (bands at 1,733 k-points) on 16 vCPUs, summing to 7.2 min.", "BoltzTraP2, band interpolation and Boltzmann transport, 4 runs (10 atoms, 5 bands): from 3 s (69 irreducible k-points) to 6 s (1,256 irreducible k-points) on 4 vCPUs (Intel Xeon), summing to 15 s.", "BoltzTraP2, band interpolation and Boltzmann transport (10 atoms, 5 bands, 3,466 irreducible k-points): 28 s on 32 vCPUs (AMD EPYC).", "Together these used 2.2 vCPU-hours."]}}